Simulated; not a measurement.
{"formula": "AgMgZnF6", "space_group": "C2/c", "property": "magnetic ordering temperature, exchange couplings and magnons", "method": {"name": "r²SCAN fit to collinear orders' energies, with a classical Monte Carlo", "program": "The DFT code and UppASD 6.0.2", "known_error": "Our tests had too few crystals with such spins to give its error."}, "notes": ["The couplings are from the energies of collinear orders, with the relaxed crystal held. 15 runs were made, in cells of up to 72 atoms. The k-meshes have 24 to 54 points.", "The magnons are from linear spin-wave theory without anisotropy.", "The Curie–Weiss temperature is much rougher than an ordering temperature, and can have the wrong sign where couplings compete.", "A coupling's neighbours are the number of such pairs that an atom of its first site has, on average.", "With the same couplings, quantum spins S would have mean-field and Curie–Weiss temperatures (S + 1)/S times as large as these classical ones.", "The remaining notes are on the crystal's structure and ground state.", "r²SCAN can choose the wrong magnetic order, or give one to a crystal that really has none."], "caution": "The crystal's structure or ground state is in some doubt; see the notes after the results.", "structure": {"cell": {"a": 5.16, "b": 9.247, "c": 9.407, "beta": 91.7}, "sites": [["Ag", "4a", 0, 0, 0], ["Mg", "4e", 0, 0.3504, 0.25], ["Zn", "4e", 0, 0.6827, 0.25], ["F", "8f", 0.1575, 0.4879, 0.8629], ["F", "8f", 0.1826, 0.1537, 0.869], ["F", "8f", 0.1876, 0.2019, 0.3577]], "relaxed_in": "r²SCAN", "starting_structure": "a calculated one from the Alexandria database"}, "values": {"neel_temperature_K": 10, "mean_field_temperature_K": 16, "curie_weiss_temperature_K": -6.6, "model_keeps_the_order": true, "magnon_bandwidth_meV": 11, "fastest_magnon_speed_km_per_s": 6.1, "slowest_magnon_speed_km_per_s": 2.6, "mean_spins_with_what_they_induce_μB": {"Ag": 1.0}, "chief_couplings": [{"pair": "Ag–Ag", "distance_Å": 4.7, "neighbours": 2, "spins": "opposed", "J_meV": 0.06}, {"pair": "Ag–Ag", "distance_Å": 5.16, "neighbours": 2, "spins": "parallel", "J_meV": 0.08}, {"pair": "Ag–Ag", "distance_Å": 5.29, "neighbours": 2, "spins": "opposed", "J_meV": -0.05}, {"pair": "Ag–Ag", "distance_Å": 5.29, "neighbours": 2, "spins": "opposed", "J_meV": -0.01}, {"pair": "Ag–Ag", "distance_Å": 6.88, "neighbours": 2, "spins": "opposed", "J_meV": -1.46}, {"pair": "Ag–Ag", "distance_Å": 7.03, "neighbours": 4, "spins": "parallel", "J_meV": -0.03}, {"pair": "Ag–Ag", "distance_Å": 7.13, "neighbours": 4, "spins": "parallel", "J_meV": 0.29}]}, "ground_state": {"method": "r²SCAN", "program": "dft", "energy_above_hull_meV_per_atom": 47, "magnetic_order": "antiferromagnetic"}, "notes_on_the_results": {"notes": ["They are fitted to E = −Σ J e·e over pairs of unit vectors, so a positive J favours parallel spins. There are 7 couplings, out to 7.1 Å, which take in those of longer bonds. The fit has no separate term for one bond within that reach, at 7.08 Å, so its coupling is either missing or taken in by others. The fit misses the energies by 0.00 meV per spin, where those energies span 3.8 meV per spin. Divalent silver is like divalent copper, for which KCuF₃ came out over four times too warm, and it has hardly been tested here.", "All of one atom's couplings add up to: Ag +4.12 meV. In such a sum each counts as positive where it favours this order. In the model, parallel spins lie 2.9 meV per spin above this order, with the structure held.", "In the model this order is stable against every small turn, so no spiral, canting or other order lies lower.", "The remaining notes are on the crystal's structure and ground state.", "The crystal's relaxation began in space group P-31c with 18 atoms in the primitive cell, and didn't keep that symmetry.", "Against the structure on which the magnetic orders were first compared, the lowest one's relaxation strains the crystal by up to 2.2% and shifts atoms by up to 0.24 Å.", "Without a U, the gap in r²SCAN of a compound with moments on an open d shell can be several times too narrow."]}, "run_times": {"this_property": ["r²SCAN single point, 15 runs (spin-polarised): from 14 s (36 atoms, 54 k-points) to 41 s (72 atoms, 24 k-points) on 16 vCPUs (AMD EPYC), summing to 6.8 min.", "UppASD, classical Heisenberg Monte Carlo temperature scan with the model's ground state and spin waves (4 spins and 36 couplings per cell, supercells of some thousands of spins): 22 s on 16 vCPUs (AMD EPYC).", "Together these used 1.9 vCPU-hours."]}}